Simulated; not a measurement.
{"material": "amorphous SiO₂/largely crystalline HfO₂ with an oxide layer of 50% Ac and 50% Sn", "family": "dipole layers between amorphous silica and largely crystalline hafnia", "design": {"dopant": "Ac", "codopant": "Sn", "share": 50}, "added_cations_1e14_per_cm2": {"Ac": 3.63, "Sn": 3.63}, "method": "Learned potentials made this structure. NEP89 quenched the two films, and PET-MAD relaxed them, and then, with every mass set to 25 u, melted the middle of the stack at 5000 K, held it at 3200 K for 4.5 ps, cooled it to 1400 K in 9 ps and then to 100 K, and relaxed it. r²SCAN at 500 eV (PAW, Γ point, dipole correction) then relaxed it for up to 12 steps, towards 0.12 eV/Å. Atoms tagged 0 stayed where the potentials put them, and those tagged 2 moved as one body. The undoped stacks' and crystalline oxides' values were calculated beforehand in the DFT code, with the same PAW files. A threshold shift is the vacuum step of a blank, which is the same stack with a layer of HfO₂, less this stack's.", "check_against_measurements": "This method missed its check: for six elements, differences between mean shifts were 0.32 V off, where 0.25 was allowed and predicting no change gives 0.44. That supports a large change's direction, and not its size. The other quantities are unchecked. No measured shift was compared for Ac. No measured shift was compared for Sn.", "limits": "There is no silicon channel, gate metal or fixed charge, and the layer was put at the interface by hand. The potentials have no explicit long-range electrostatics. PET-MAD's energies favour large dipoles more than r²SCAN's do, so it probably exaggerates differences between layers. The slab's free faces can set its gap. The melt's height is fixed by an assumed volume for each oxide, which the added thickness mostly repeats.", "note": "This is one small glass. Its step scatters from glass to glass by 0.6 to 1.2 V, depending on the layer, so only the mean of many is a prediction. A state's shares are as the DFT code divides it among the atoms, and another division would give other shares.", "zero_of_the_shifts": "The blank only adds HfO₂ to HfO₂, which should shift nothing, yet its vacuum step lies 0.26 ± 0.05 V from that of the stack with no layer, for an unknown cause. So the zero of these shifts is unsure by about that much, and those from the blank were mostly more negative than the measured ones.", "threshold_shift_of_all_cells_V": {"mean": -0.503, "standard_error": 0.077, "cells": 111, "mean_from_the_stack_with_no_layer": -0.244}, "r2SCAN": {"vacuum_step_hafnia_less_silica_eV": -1.559, "slab_gap_eV": 1.538, "highest_filled_state_shares": {"Si": 0.03, "O": 0.94, "Hf": 0.0, "Ac": 0.03, "Sn": 0.0}, "lowest_empty_state_shares": {"Si": 0.01, "O": 0.56, "Hf": 0.02, "Ac": 0.01, "Sn": 0.39}, "threshold_shift_V": -0.523, "largest_force_left_eV_per_angstrom": 0.288, "dopants": {"Ac": {"effective_coordination_number": 5.23, "oxygen_bond_angstrom": 2.523, "share_of_its_oxygens_on_Si": 0.52, "share_of_its_oxygens_on_Hf": 0.52}, "Sn": {"effective_coordination_number": 4.72, "oxygen_bond_angstrom": 2.019, "share_of_its_oxygens_on_Si": 0.41, "share_of_its_oxygens_on_Hf": 0.47}}, "Si_O_Si_bridges": 42, "oxygens_on_one_Si": 13, "O_O_bonds": 0}, "structure_from_the_learned_potentials": {"cell_angstrom": [10.5, 10.5, 30.0], "elements": "Si Si Si O O Si O Si O O O O O Si O Si O Si O O O Si O O Si O O O O O Si Si Si O Si Si O Si O O O O Si O Si O O O O O Si Si O O O Si Si O O O Si O O Si O O O O O O O O Hf O O O Hf O O O O O O O O O O O Hf Hf O O O O Hf O Hf Hf Hf Hf Hf O O O O Hf O Hf O Hf Hf O O O O Hf O O Hf O Hf Hf Hf O O Hf Hf O Hf Hf O O O O Hf O O O O O O O O O Ac O Sn O O Ac O O O O Ac O Sn O Sn Ac O O O O Sn O", "tags": "1000001001111010101000100000111111001100000110100011111111101111011010001222122122122221111112211121212112121222112111222112211122122121112212211111111111111111111111", "positions_angstrom": [[3.046, 4.976, 11.528], [4.351, 6.326, 9.078], [2.448, 8.462, 8.229], [2.838, 4.144, 6.389], [7.627, 9.33, 5.531], [5.653, 1.527, 7.979], [5.03, 0.863, 9.332], [7.677, 0.293, 6.226], [6.146, 0.677, 6.659], [1.07, 5.396, 15.193], [6.788, 7.503, 12.071], [3.892, 6.054, 10.641], [5.132, 9.004, 10.516], [7.079, 5.138, 6.332], [7.574, 9.925, 11.062], [1.261, 4.443, 6.639], [1.841, 4.314, 10.7], [0.442, 7.311, 6.58], [4.516, 1.853, 13.925], [1.574, 8.473, 6.846], [0.241, 3.421, 5.838], [9.214, 2.897, 6.154], [7.628, 2.732, 11.714], [8.537, 1.519, 5.495], [8.112, 7.9, 6.162], [5.745, 7.101, 8.92], [7.882, 7.853, 7.782], [10.353, 6.924, 8.031], [9.719, 3.898, 10.341], [9.319, 10.451, 12.629], [0.051, 7.629, 9.524], [9.368, 10.272, 10.882], [8.203, 6.714, 11.777], [0.271, 6.241, 10.335], [7.291, 6.694, 8.772], [4.309, 4.074, 7.068], [5.726, 9.71, 12.92], [7.853, 7.937, 15.765], [3.362, 9.729, 8.577], [4.557, 2.524, 7.38], [8.149, 4.062, 5.77], [8.451, 0.153, 7.644], [8.473, 1.536, 8.512], [9.594, 8.796, 10.093], [4.152, 10.153, 9.929], [7.405, 5.312, 7.923], [1.497, 8.353, 9.511], [3.285, 7.091, 8.144], [7.002, 2.208, 8.582], [9.685, 7.836, 5.727], [6.361, 9.02, 11.595], [8.878, 3.726, 11.768], [8.13, 6.621, 10.126], [2.6, 5.762, 12.92], [0.554, 0.182, 10.942], [1.741, 0.141, 11.98], [3.281, 2.585, 13.188], [9.053, 1.071, 9.928], [1.46, 9.445, 13.131], [4.376, 4.826, 8.502], [2.528, 5.21, 14.467], [9.924, 3.258, 12.908], [3.839, 3.634, 12.071], [0.524, 4.703, 9.825], [0.984, 4.418, 8.259], [3.161, 10.458, 11.177], [2.527, 3.551, 14.337], [9.368, 2.627, 7.752], [8.902, 6.749, 15.46], [7.318, 6.586, 5.597], [1.026, 5.926, 6.001], [5.529, 4.662, 6.142], [1.443, 9.83, 20.3], [3.957, 6.45, 22.682], [6.444, 1.203, 24.441], [3.957, 9.949, 22.684], [9.602, 4.651, 19.041], [6.487, 6.45, 22.485], [1.24, 6.446, 22.506], [2.585, 1.088, 20.326], [6.443, 4.701, 24.439], [3.645, 1.196, 24.502], [5.443, 1.092, 20.872], [8.884, 8.198, 24.505], [1.199, 4.696, 24.462], [6.444, 8.206, 24.435], [9.214, 2.943, 22.69], [2.584, 9.699, 18.45], [6.444, 9.918, 20.428], [4.055, 8.281, 18.889], [5.139, 8.287, 20.794], [5.287, 4.924, 20.855], [7.682, 8.195, 20.538], [6.486, 9.957, 22.481], [2.496, 6.447, 24.085], [8.055, 10.478, 19.25], [2.061, 5.914, 19.901], [6.529, 6.429, 20.374], [10.331, 1.194, 22.985], [7.501, 3.234, 16.932], [7.737, 9.948, 24.069], [2.462, 7.946, 20.241], [1.241, 9.948, 22.504], [5.989, 4.521, 17.258], [8.023, 5.278, 20.032], [2.496, 2.945, 24.085], [6.084, 1.887, 17.633], [10.328, 4.694, 22.987], [7.98, 8.729, 17.217], [7.737, 6.447, 24.072], [2.496, 9.947, 24.086], [9.213, 9.946, 22.688], [10.401, 8.454, 20.774], [5.474, 9.838, 18.649], [6.488, 2.946, 22.482], [1.438, 2.67, 20.461], [0.314, 4.707, 20.72], [10.481, 1.074, 20.694], [7.736, 2.944, 24.071], [3.644, 8.197, 24.501], [5.075, 4.699, 22.966], [6.841, 0.017, 17.273], [5.038, 6.264, 16.922], [1.241, 2.941, 22.503], [3.959, 2.948, 22.686], [9.677, 1.31, 18.523], [9.101, 8.509, 19.224], [2.845, 4.047, 20.051], [5.074, 8.201, 22.964], [5.076, 1.199, 22.965], [9.405, 6.778, 18.324], [1.2, 8.198, 24.462], [8.883, 4.694, 24.503], [5.939, 7.074, 18.551], [10.33, 8.197, 22.987], [8.378, 2.947, 18.824], [1.014, 5.64, 18.24], [3.594, 6.234, 18.593], [1.2, 1.199, 24.462], [8.886, 1.194, 24.504], [7.847, 2.882, 15.032], [9.214, 6.446, 22.693], [3.643, 4.698, 24.5], [2.867, 10.401, 15.53], [5.025, 2.992, 19.579], [9.442, 7.473, 12.506], [4.108, 1.548, 16.055], [2.075, 1.551, 12.807], [9.389, 4.445, 16.902], [4.274, 8.735, 14.543], [3.747, 5.842, 15.295], [8.283, 9.14, 14.714], [4.041, 8.1, 16.842], [5.662, 0.031, 15.669], [10.388, 2.959, 15.066], [0.094, 9.839, 18.583], [10.045, 8.898, 13.716], [0.521, 1.149, 16.751], [10.468, 6.368, 16.6], [7.106, 1.243, 13.337], [6.326, 7.364, 15.616], [8.459, 1.194, 16.89], [8.255, 5.186, 12.238], [0.414, 2.897, 18.763], [1.439, 9.914, 16.834], [0.572, 8.366, 15.779]]}, "structure_after_r2SCAN": {"cell_angstrom": [10.5, 10.5, 30.0], "elements": "Si Si Si O O Si O Si O O O O O Si O Si O Si O O O Si O O Si O O O O O Si Si Si O Si Si O Si O O O O Si O Si O O O O O Si Si O O O Si Si O O O Si O O Si O O O O O O O O Hf O O O Hf O O O O O O O O O O O Hf Hf O O O O Hf O Hf Hf Hf Hf Hf O O O O Hf O Hf O Hf Hf O O O O Hf O O Hf O Hf Hf Hf O O Hf Hf O Hf Hf O O O O Hf O O O O O O O O O Ac O Sn O O Ac O O O O Ac O Sn O Sn Ac O O O O Sn O", "tags": "1000001001111010101000100000111111001100000110100011111111101111011010001222122122122221111112211121212112121222112111222112211122122121112212211111111111111111111111", "positions_angstrom": [[2.968, 5.053, 11.452], [4.351, 6.326, 9.078], [2.448, 8.462, 8.229], [2.838, 4.144, 6.389], [7.627, 9.33, 5.531], [5.653, 1.527, 7.979], [5.043, 0.872, 9.337], [7.677, 0.293, 6.226], [6.146, 0.677, 6.659], [0.923, 5.572, 14.992], [6.851, 7.557, 12.086], [3.846, 6.129, 10.627], [5.207, 8.983, 10.429], [7.079, 5.138, 6.332], [7.63, 9.951, 11.058], [1.261, 4.443, 6.639], [1.776, 4.303, 10.693], [0.442, 7.311, 6.58], [4.505, 2.109, 13.875], [1.574, 8.473, 6.846], [0.241, 3.421, 5.838], [9.214, 2.897, 6.154], [7.313, 3.044, 11.366], [8.537, 1.519, 5.495], [8.112, 7.9, 6.162], [5.745, 7.101, 8.92], [7.882, 7.853, 7.782], [10.353, 6.924, 8.031], [9.636, 3.974, 10.222], [9.476, 10.545, 12.491], [0.069, 7.634, 9.505], [9.486, 10.304, 10.792], [8.26, 6.768, 11.76], [0.284, 6.261, 10.338], [7.291, 6.694, 8.772], [4.309, 4.074, 7.068], [5.676, 9.785, 12.795], [7.72, 8.124, 15.432], [3.362, 9.729, 8.577], [4.557, 2.524, 7.38], [8.149, 4.062, 5.77], [8.451, 0.153, 7.644], [8.473, 1.536, 8.512], [9.618, 8.834, 10.014], [4.2, 10.132, 9.896], [7.405, 5.312, 7.923], [1.522, 8.336, 9.525], [3.285, 7.091, 8.144], [7.002, 2.208, 8.582], [9.685, 7.836, 5.727], [6.402, 9.049, 11.547], [8.699, 3.794, 11.559], [8.138, 6.638, 10.122], [2.47, 5.882, 12.802], [0.674, 0.206, 10.769], [1.797, 0.192, 11.877], [3.204, 2.73, 13.111], [9.063, 1.131, 9.943], [1.52, 9.524, 13.053], [4.376, 4.826, 8.502], [2.392, 5.331, 14.338], [9.562, 2.932, 12.636], [3.808, 3.77, 12.038], [0.486, 4.731, 9.782], [0.984, 4.418, 8.259], [3.255, 10.427, 11.188], [2.41, 3.663, 14.257], [9.368, 2.627, 7.752], [8.844, 6.988, 15.165], [7.318, 6.586, 5.597], [1.026, 5.926, 6.001], [5.529, 4.662, 6.142], [1.354, 10.137, 20.024], [3.85, 6.734, 22.375], [6.338, 1.488, 24.134], [3.85, 10.234, 22.377], [9.405, 4.888, 18.804], [6.38, 6.735, 22.177], [1.133, 6.73, 22.198], [2.45, 1.401, 20.045], [6.337, 4.986, 24.132], [3.538, 1.481, 24.195], [5.344, 1.34, 20.563], [8.777, 8.482, 24.198], [1.092, 4.981, 24.154], [6.337, 8.491, 24.127], [9.107, 3.228, 22.383], [2.523, 10.071, 18.138], [6.319, 10.164, 20.15], [3.934, 8.57, 18.557], [5.016, 8.574, 20.474], [5.105, 5.264, 20.557], [7.576, 8.45, 20.251], [6.379, 10.241, 22.173], [2.389, 6.732, 23.778], [7.943, 10.688, 18.938], [1.943, 6.206, 19.634], [6.398, 6.713, 20.09], [10.225, 1.479, 22.678], [7.34, 3.52, 16.612], [7.63, 10.233, 23.762], [2.344, 8.268, 19.899], [1.134, 10.233, 22.197], [5.822, 4.732, 17.067], [7.852, 5.493, 19.81], [2.389, 3.23, 23.778], [5.563, 2.107, 17.012], [10.222, 4.979, 22.68], [7.874, 8.889, 16.907], [7.63, 6.732, 23.765], [2.389, 10.232, 23.778], [9.106, 10.23, 22.381], [10.313, 8.717, 20.485], [5.377, 10.126, 18.326], [6.382, 3.231, 22.175], [1.298, 2.979, 20.162], [0.172, 4.98, 20.427], [10.344, 1.348, 20.356], [7.63, 3.229, 23.764], [3.537, 8.482, 24.194], [4.968, 4.984, 22.658], [6.839, 0.105, 17.023], [4.943, 6.492, 16.69], [1.134, 3.226, 22.196], [3.853, 3.233, 22.379], [9.523, 1.584, 18.285], [9.026, 8.735, 18.987], [2.701, 4.341, 19.748], [4.967, 8.486, 22.656], [4.97, 1.484, 22.658], [9.226, 6.983, 18.09], [1.093, 8.483, 24.155], [8.776, 4.979, 24.196], [5.816, 7.375, 18.252], [10.223, 8.482, 22.68], [8.14, 3.162, 18.556], [0.878, 5.89, 17.976], [3.468, 6.524, 18.321], [1.094, 1.483, 24.155], [8.78, 1.478, 24.196], [7.644, 3.141, 14.757], [9.107, 6.731, 22.386], [3.536, 4.983, 24.193], [2.761, 10.782, 15.325], [4.918, 3.291, 19.378], [9.529, 7.556, 12.401], [4.368, 1.318, 15.676], [2.097, 1.638, 12.672], [9.155, 4.685, 16.644], [4.06, 8.665, 14.125], [3.618, 5.975, 15.126], [8.204, 9.337, 14.436], [3.903, 8.336, 16.506], [5.701, -0.072, 15.374], [10.198, 3.161, 14.776], [-0.01, 10.09, 18.298], [10.043, 8.991, 13.617], [0.296, 1.373, 16.454], [10.308, 6.548, 16.387], [7.217, 1.37, 12.939], [6.226, 7.481, 15.322], [8.205, 1.501, 16.658], [8.401, 5.256, 12.273], [0.224, 3.178, 18.468], [1.292, 10.188, 16.601], [0.512, 8.588, 15.581]]}, "run_times": ["melt and quench of 2 cells with the learned potential PET-MAD, 64 runs (166 atoms): 2,729 to 7,114 s each on 4 vCPUs (AMD EPYC, Intel Xeon).", "r²SCAN relaxation, 127 runs (166 atoms): 375 to 3,554 s each on 16 vCPUs (AMD EPYC, Intel Xeon).", "HSE06 single point, 3 runs (166 atoms): 745 to 1,917 s each on 16 vCPUs (AMD EPYC, Intel Xeon)."]}